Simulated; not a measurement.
{"material": "amorphous SiO₂/largely crystalline HfO₂ with an oxide layer of U, at 10.9×10¹⁴ cations/cm²", "family": "thinner and thicker dipole layers between amorphous silica and largely crystalline hafnia", "design": {"dopant": "U", "codopant": null, "share": 50, "cations": 12}, "added_cations_1e14_per_cm2": {"U": 10.88}, "method": "Learned potentials made this structure. NEP89 quenched the two films, and PET-MAD relaxed them, and then, with every mass set to 25 u, melted the middle of the stack at 5000 K, held it at 3200 K for 4.5 ps, cooled it to 1400 K in 9 ps and then to 100 K, and relaxed it. r²SCAN at 500 eV (PAW, Γ point, dipole correction) then relaxed it for up to 12 steps, towards 0.12 eV/Å. Atoms tagged 0 stayed where the potentials put them, and those tagged 2 moved as one body. The undoped stacks' and crystalline oxides' values were calculated beforehand in the DFT code, with the same PAW files. A threshold shift is the vacuum step of a blank, which is the same stack with a layer of HfO₂, less this stack's. The blank's layer has as many cations as this one. What HSE06 adds to the blank is taken from a blank with eight. No cell was tested for whether bonds still join the silica to the hafnia.", "check_against_measurements": "At this dose the method failed its check. With La, Al and Y, mean shifts from the blank were 0.37 V off, where predicting no shift gives 0.29, though the three came out in the measured order. From the stack with no layer, which wasn't the check's zero, they were 0.20 V off. The measured values were interpolated or scaled from other doses, and the other elements and quantities are unchecked at this one. No measured shift was compared for U.", "limits": "There is no silicon channel, gate metal or fixed charge, and the layer was put at the interface by hand. The potentials have no explicit long-range electrostatics. PET-MAD's energies favour large dipoles more than r²SCAN's do, so it probably exaggerates differences between layers. The slab's free faces can set its gap. The melt's height is fixed by an assumed volume for each oxide, which the added thickness mostly repeats.", "note": "This is one small glass. Its step scatters from glass to glass by 0.6 to 1.2 V, depending on the layer, so only the mean of many is a prediction. A state's shares are as the DFT code divides it among the atoms, and another division would give other shares.", "zero_of_the_shifts": "The blank only adds HfO₂ to HfO₂, which should shift nothing, yet its vacuum step lies 0.41 ± 0.05 V from that of the stack with no layer, for an unknown cause. So the zero of these shifts is unsure by about that much, and those from the blank were mostly more negative than the measured ones. This layer's mean shift is negative from the blank and positive from the stack with no layer, so the calculation doesn't show which way it moves a threshold.", "threshold_shift_of_all_cells_V": {"mean": -0.301, "standard_error": 0.068, "cells": 117, "mean_from_the_stack_with_no_layer": 0.096}, "left_out_of_the_mean_because": "the gap was under 0.2 eV", "r2SCAN": {"vacuum_step_hafnia_less_silica_eV": -2.737, "slab_gap_eV": 0.049, "highest_filled_state_shares": {"O": 0.94, "Si": 0.06, "Hf": 0.0, "U": 0.0}, "lowest_empty_state_shares": {"O": 0.11, "Si": 0.0, "Hf": 0.01, "U": 0.89}, "threshold_shift_V": 0.863, "largest_force_left_eV_per_angstrom": 0.496, "dopants": {"U": {"effective_coordination_number": 4.05, "oxygen_bond_angstrom": 1.979, "share_of_its_oxygens_on_Si": 0.02, "share_of_its_oxygens_on_Hf": 0.52}}, "Si_O_Si_bridges": 47, "oxygens_on_one_Si": 2, "O_O_bonds": 0}, "structure_from_the_learned_potentials": {"cell_angstrom": [10.5, 10.5, 32.0], "elements": "O O O O Si O O Si O Si O Si O O O O O Si Si O O Si Si Si O Si O O O Si O O O Si Si O O O Si O Si O O Si O Si O O Si O O O O O Si O O O O O O Si O Si Si O O O Si O O Si O O Hf O O O O O Hf O Hf Hf O O O Hf Hf O Hf Hf O O Hf Hf O O O O O O O O O Hf O O Hf Hf O O O O O O O Hf O O O Hf Hf Hf O Hf Hf O O O Hf O O O Hf O O O Hf O Hf O Hf O O O O O O U O U O O O O O O O O O O O O O O O U O O U O O U O O U O O U O U U U O O U O O U O O", "tags": "111010101100111010101010011111110101000001110000000000011001110011110001112212122212112122222111111122121221212212112121112111222212211221112122111111111111111111111111111111111111111111111111", "positions_angstrom": [[2.301, 5.94, 11.174], [8.046, 8.535, 9.34], [1.868, 6.499, 21.069], [5.884, 2.443, 5.323], [7.667, 8.848, 12.236], [0.564, 1.267, 5.238], [7.845, 8.906, 13.855], [8.22, 1.629, 8.123], [8.432, 6.078, 9.425], [3.61, 5.42, 10.327], [4.979, 0.571, 7.088], [3.121, 4.092, 7.505], [8.828, 0.606, 9.674], [0.214, 9.22, 9.463], [8.895, 3.732, 14.616], [8.508, 2.124, 5.083], [1.999, 2.632, 11.756], [9.2, 8.319, 5.7], [1.279, 8.206, 8.818], [8.0, 7.351, 5.094], [5.725, 0.873, 9.711], [5.835, 0.018, 8.341], [9.181, 9.604, 9.928], [1.862, 1.843, 8.6], [3.276, 1.653, 5.454], [4.239, 7.847, 8.895], [8.342, 2.852, 9.429], [3.171, 4.973, 8.84], [10.016, 6.285, 11.501], [0.782, 5.836, 10.572], [7.95, 4.561, 11.459], [0.792, 6.707, 9.214], [7.012, 6.582, 7.371], [8.429, 6.069, 11.064], [3.934, 6.487, 5.992], [2.802, 8.467, 9.357], [9.583, 1.3, 7.319], [5.411, 6.386, 5.298], [4.66, 1.943, 6.272], [0.157, 7.94, 5.05], [6.974, 6.236, 5.77], [4.557, 1.532, 11.832], [3.19, 1.966, 9.56], [8.23, 3.002, 10.997], [1.915, 0.639, 7.508], [9.534, 1.0, 5.716], [1.792, 3.168, 7.637], [2.84, 7.321, 5.133], [8.152, 7.243, 8.331], [7.395, 0.229, 7.935], [2.162, 9.77, 5.247], [4.149, 7.168, 7.434], [7.429, 4.682, 5.451], [3.195, 5.057, 6.217], [1.643, 8.293, 5.63], [6.441, 9.922, 11.862], [4.602, 6.696, 10.033], [9.048, 9.944, 5.449], [7.467, 2.858, 7.365], [7.53, 7.242, 11.795], [8.331, 6.388, 14.977], [6.008, 0.918, 11.301], [4.41, 3.12, 7.362], [1.981, 0.748, 5.863], [3.509, 2.522, 11.072], [0.664, 1.766, 9.657], [5.343, 9.016, 8.73], [0.559, 4.275, 10.225], [7.337, 3.072, 5.756], [9.196, 7.953, 7.303], [1.437, 8.235, 7.227], [0.615, 2.806, 10.884], [9.064, 9.332, 11.561], [10.185, 5.47, 19.52], [2.019, 0.493, 26.521], [0.266, 6.892, 26.946], [0.469, 3.217, 23.302], [2.022, 9.74, 24.937], [10.083, 8.386, 18.722], [5.52, 9.747, 24.934], [9.018, 0.495, 26.519], [5.519, 7.22, 25.134], [0.178, 2.029, 21.586], [5.519, 0.497, 26.518], [9.169, 0.417, 21.166], [10.489, 6.017, 16.459], [5.519, 1.97, 25.128], [9.262, 9.622, 22.77], [7.27, 8.334, 25.418], [7.27, 4.452, 26.891], [5.519, 5.747, 26.522], [0.27, 3.08, 25.419], [3.77, 4.451, 26.894], [2.264, 6.723, 17.905], [1.642, 5.075, 19.465], [8.686, 3.943, 19.628], [7.357, 5.992, 23.4], [10.252, 2.481, 19.469], [4.477, 1.804, 20.603], [6.614, 3.332, 16.05], [0.269, 4.45, 26.891], [9.02, 7.215, 25.125], [6.853, 3.296, 23.294], [7.272, 6.894, 26.944], [7.352, 8.862, 23.285], [7.27, 3.084, 25.417], [2.019, 7.213, 25.131], [2.928, 1.825, 18.549], [3.768, 8.332, 25.421], [8.921, 4.884, 22.839], [7.269, 9.702, 26.892], [0.268, 9.699, 26.888], [0.145, 5.785, 22.916], [2.019, 1.963, 25.13], [3.67, 5.807, 22.749], [3.821, 3.307, 23.328], [3.767, 6.893, 26.949], [5.482, 9.449, 22.68], [9.02, 1.966, 25.13], [8.1, 6.65, 18.083], [3.542, 8.512, 23.113], [2.036, 10.112, 22.94], [3.768, 3.083, 25.419], [0.879, 2.098, 17.866], [0.502, 0.948, 13.804], [1.817, 4.76, 22.805], [2.019, 5.743, 26.523], [5.518, 4.498, 24.936], [3.768, 1.643, 26.945], [3.77, 9.701, 26.895], [5.674, 5.164, 23.013], [7.268, 1.644, 26.943], [9.017, 9.743, 24.934], [4.037, 0.507, 23.07], [5.203, 2.103, 22.498], [9.02, 4.492, 24.933], [0.269, 1.641, 26.949], [5.546, 4.007, 21.296], [3.257, 0.196, 19.806], [6.502, 0.543, 21.928], [9.019, 5.746, 26.517], [10.299, 1.83, 16.319], [0.27, 8.329, 25.417], [2.021, 4.492, 24.938], [2.295, 8.765, 19.992], [9.738, 2.649, 11.77], [0.48, 8.674, 23.265], [1.581, 4.025, 17.764], [7.138, 2.022, 11.707], [4.136, 1.359, 16.801], [9.097, 3.314, 21.557], [10.051, 2.371, 14.298], [7.274, 9.005, 19.873], [0.993, 8.67, 16.098], [0.677, 6.836, 14.101], [8.079, 5.52, 20.919], [8.173, 0.983, 14.747], [4.556, 3.58, 17.615], [3.431, 9.655, 17.79], [0.249, 0.632, 23.114], [5.915, 6.08, 16.367], [3.411, 5.131, 15.584], [5.438, 1.004, 18.174], [4.567, 9.471, 20.802], [1.075, 3.949, 14.648], [8.889, 8.875, 16.218], [8.004, 0.369, 17.927], [4.522, 7.532, 17.122], [9.283, 8.014, 21.39], [8.946, 3.947, 17.544], [1.418, 8.752, 18.017], [6.766, 4.571, 18.798], [4.153, 4.048, 11.031], [8.704, 7.214, 19.777], [5.028, 7.381, 18.86], [3.784, 7.851, 15.54], [9.748, 7.702, 14.95], [6.224, 8.967, 16.652], [1.594, 3.747, 21.025], [7.371, 0.409, 19.772], [2.579, 1.714, 15.919], [7.496, 4.874, 16.586], [5.063, 3.589, 19.405], [1.662, 5.409, 15.878], [1.093, 0.168, 18.536], [7.248, 2.359, 19.802], [7.27, 10.228, 15.734], [5.403, 0.686, 15.357], [5.514, 7.215, 21.757], [3.681, 7.234, 21.124], [3.708, 5.261, 19.794], [1.912, 0.742, 21.204]]}, "structure_after_r2SCAN": {"cell_angstrom": [10.5, 10.5, 32.0], "elements": "O O O O Si O O Si O Si O Si O O O O O Si Si O O Si Si Si O Si O O O Si O O O Si Si O O O Si O Si O O Si O Si O O Si O O O O O Si O O O O O O Si O Si Si O O O Si O O Si O O Hf O O O O O Hf O Hf Hf O O O Hf Hf O Hf Hf O O Hf Hf O O O O O O O O O Hf O O Hf Hf O O O O O O O Hf O O O Hf Hf Hf O Hf Hf O O O Hf O O O Hf O O O Hf O Hf O Hf O O O O O O U O U O O O O O O O O O O O O O O O U O O U O O U O O U O O U O U U U O O U O O U O O", "tags": "111010101100111010101010011111110101000001110000000000011001110011110001112212122212112122222111111122121221212212112121112111222212211221112122111111111111111111111111111111111111111111111111", "positions_angstrom": [[2.28, 5.934, 11.168], [8.037, 8.505, 9.365], [2.275, 5.732, 20.818], [5.884, 2.443, 5.323], [7.567, 8.728, 12.151], [0.564, 1.267, 5.238], [7.659, 8.616, 13.783], [8.22, 1.629, 8.123], [8.473, 6.045, 9.392], [3.598, 5.414, 10.326], [4.979, 0.571, 7.088], [3.121, 4.092, 7.505], [8.824, 0.55, 9.733], [0.216, 9.174, 9.514], [9.386, 3.197, 14.441], [8.508, 2.124, 5.083], [1.95, 2.605, 11.762], [9.2, 8.319, 5.7], [1.282, 8.191, 8.812], [8.0, 7.351, 5.094], [5.707, 0.887, 9.705], [5.835, 0.018, 8.341], [9.184, 9.551, 9.967], [1.862, 1.843, 8.6], [3.276, 1.653, 5.454], [4.238, 7.841, 8.893], [8.343, 2.804, 9.433], [3.146, 4.953, 8.856], [10.001, 6.327, 11.516], [0.769, 5.84, 10.559], [8.031, 4.485, 11.455], [0.782, 6.687, 9.198], [7.012, 6.582, 7.371], [8.422, 6.003, 11.018], [3.934, 6.487, 5.992], [2.798, 8.446, 9.37], [9.583, 1.3, 7.319], [5.411, 6.386, 5.298], [4.66, 1.943, 6.272], [0.157, 7.94, 5.05], [6.974, 6.236, 5.77], [4.528, 1.5, 11.846], [3.169, 1.966, 9.582], [8.234, 2.913, 11.001], [1.915, 0.639, 7.508], [9.534, 1.0, 5.716], [1.792, 3.168, 7.637], [2.84, 7.321, 5.133], [8.152, 7.243, 8.331], [7.395, 0.229, 7.935], [2.162, 9.77, 5.247], [4.149, 7.168, 7.434], [7.429, 4.682, 5.451], [3.195, 5.057, 6.217], [1.643, 8.293, 5.63], [6.399, 9.863, 11.808], [4.597, 6.682, 10.034], [9.048, 9.944, 5.449], [7.467, 2.858, 7.365], [7.448, 7.138, 11.686], [8.739, 5.993, 14.504], [5.976, 0.878, 11.29], [4.41, 3.12, 7.362], [1.981, 0.748, 5.863], [3.489, 2.509, 11.087], [0.641, 1.755, 9.623], [5.342, 9.016, 8.744], [0.487, 4.28, 10.258], [7.337, 3.072, 5.756], [9.196, 7.953, 7.303], [1.437, 8.235, 7.227], [0.596, 2.791, 10.835], [9.016, 9.231, 11.602], [10.536, 4.702, 19.331], [2.417, -0.193, 26.241], [0.665, 6.206, 26.665], [0.846, 2.505, 23.036], [2.421, 9.054, 24.657], [10.497, 7.611, 18.655], [5.918, 9.061, 24.654], [9.416, -0.192, 26.239], [5.918, 6.534, 24.854], [0.622, 1.305, 21.288], [5.917, -0.189, 26.238], [9.499, -0.36, 20.843], [10.559, 5.273, 16.099], [5.917, 1.284, 24.848], [9.638, 8.896, 22.484], [7.668, 7.648, 25.137], [7.668, 3.765, 26.61], [5.917, 5.06, 26.242], [0.669, 2.393, 25.139], [4.169, 3.764, 26.614], [2.342, 6.038, 17.931], [1.973, 4.26, 19.257], [9.079, 3.151, 19.328], [7.806, 5.304, 23.11], [10.703, 1.717, 19.174], [4.844, 1.2, 20.383], [7.071, 2.934, 15.729], [0.668, 3.763, 26.61], [9.418, 6.529, 24.844], [7.287, 2.635, 23.014], [7.671, 6.208, 26.664], [7.732, 8.159, 23.013], [7.668, 2.398, 25.136], [2.418, 6.526, 24.851], [3.129, 0.947, 18.28], [4.166, 7.646, 25.141], [9.329, 4.108, 22.559], [7.668, 9.015, 26.612], [0.666, 9.013, 26.608], [0.535, 5.044, 22.63], [2.418, 1.276, 24.85], [4.083, 5.113, 22.483], [4.207, 2.62, 23.056], [4.165, 6.206, 26.669], [5.885, 8.772, 22.415], [9.419, 1.279, 24.85], [8.535, 5.916, 17.882], [3.967, 7.804, 22.763], [2.412, 9.35, 22.614], [4.167, 2.397, 25.139], [1.183, 1.391, 17.453], [0.79, 0.308, 13.391], [2.219, 4.044, 22.557], [2.417, 5.057, 26.243], [5.917, 3.812, 24.656], [4.167, 0.956, 26.665], [4.169, 9.015, 26.614], [6.123, 4.506, 22.736], [7.666, 0.958, 26.663], [9.415, 9.057, 24.654], [4.44, -0.194, 22.757], [5.606, 1.445, 22.254], [9.418, 3.806, 24.653], [0.667, 0.954, 26.668], [5.981, 3.36, 21.02], [3.842, -0.515, 19.615], [6.943, -0.096, 21.754], [9.417, 5.059, 26.237], [10.548, 1.048, 15.944], [0.668, 7.643, 25.136], [2.42, 3.805, 24.658], [2.814, 8.14, 19.942], [9.752, 2.511, 11.737], [0.877, 7.959, 22.978], [1.924, 3.325, 17.499], [7.116, 1.973, 11.714], [4.386, 0.543, 16.617], [9.519, 2.547, 21.251], [10.446, 1.754, 13.993], [7.716, 8.269, 19.612], [1.634, 7.351, 15.768], [1.045, 5.856, 13.747], [8.417, 4.716, 20.639], [8.442, 0.541, 14.442], [4.921, 2.662, 17.344], [3.716, 8.852, 17.505], [0.633, -0.098, 22.785], [6.509, 5.513, 16.064], [3.775, 5.094, 15.741], [5.619, 0.099, 18.165], [5.269, 8.856, 20.459], [1.576, 3.229, 14.696], [9.656, 8.433, 15.619], [8.422, -0.232, 17.766], [5.087, 6.951, 16.607], [9.618, 7.191, 21.242], [9.387, 3.165, 17.299], [1.76, 7.975, 17.83], [7.147, 3.839, 18.447], [4.111, 4.038, 11.065], [9.052, 6.443, 19.608], [5.24, 6.6, 18.415], [4.75, 7.614, 15.003], [10.321, 7.089, 14.424], [6.897, 8.392, 16.59], [2.004, 2.972, 20.814], [7.644, -0.334, 19.582], [2.762, 0.918, 15.772], [8.169, 4.316, 16.154], [5.524, 2.901, 19.128], [1.91, 4.862, 15.753], [1.204, -0.688, 17.884], [7.57, 1.638, 19.56], [7.801, 9.725, 15.594], [5.785, 0.151, 15.33], [5.926, 6.467, 21.404], [4.087, 6.452, 20.799], [4.058, 4.468, 19.506], [2.349, 0.038, 20.906]]}, "run_times": ["melt and quench of 2 cells with the learned potential PET-MAD, 64 runs (192 atoms): 3,184 to 7,906 s each on 4 vCPUs (AMD EPYC, Intel Xeon).", "r²SCAN relaxation, 128 runs (192 atoms): 1,016 to 10,690 s each on 16 vCPUs (AMD EPYC, Intel Xeon).", "HSE06 single point, 4 runs (192 atoms): 844 to 1,442 s each on 16 vCPUs (AMD EPYC)."]}